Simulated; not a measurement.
{"formula": "RhRuF6", "space_group": "R-3", "property": "refractive index and optical absorption", "method": {"name": "r²SCAN by independent particles, moved to HSE06's gap, without excitons, local fields, phonons or spin–orbit coupling", "program": "dft", "known_error": "We have no test on magnets, and in our tests on 54 other crystals with direct gaps over 1.2 eV, it missed the refractive index measured below the gap by 3% on average."}, "notes": ["The onsets share the error of HSE06's gap. In our one test on a magnet of a 4d or 5d metal HSE06's gap was about 2 eV wider than the measured one, and in 44 magnetic insulators of 3d metals it missed by 0.7 eV on average.", "The remaining notes are on the crystal's structure and ground state.", "r²SCAN can choose the wrong magnetic order, or give one to a crystal that really has none."], "caution": "Some of these results are doubtful; see the notes after them.", "structure": {"cell": {"a": 4.935, "c": 13.653}, "sites": [["Rh", "3a", 0, 0, 0], ["Ru", "3b", 0, 0, 0.5], ["F", "18f", 0.0048, 0.3414, 0.2508]], "relaxed_in": "r²SCAN", "starting_structure": "a calculated one from the Open Quantum Materials Database"}, "values": {"refractive_index_at_long_wavelengths": 2.2, "electronic_permittivity": 4.84, "refractive_index_at_589_nm": 2.45, "refractive_index_at_589_nm_by_polarisation": {"across c": 2.4, "along c": 2.54}, "birefringence_at_long_wavelengths": 0.096, "birefringence_at_589_nm": 0.143, "abbe_number": null, "onset_of_direct_absorption_at_1_per_μm_eV": 2.65, "onset_above_band_gap_eV": 0.12, "onset_of_direct_absorption_at_10_per_μm_eV": 2.68, "direct_absorption_at_589_nm_per_μm": 0, "efficiency_of_an_ideal_solar_cell_0.5_μm_thick_by_direct_absorption_percent": 8.9}, "ground_state": {"method": "r²SCAN", "program": "dft", "energy_above_hull_meV_per_atom": 0, "magnetic_order": "antiferromagnetic", "kind_of_order_is_decided_in_this_method": false}, "notes_on_the_results": {"notes": ["Every transition is moved up by 1.82 eV, which makes the least direct gap 2.65 eV, as in HSE06. The band gap in HSE06 is 2.53 eV, and without phonons nothing is absorbed between the two.", "The transition across r²SCAN's least direct gap is forbidden or nearly so: its Kane energy 2|p|²/m is under 0.01 eV. No transition at that point up to 3.0 eV higher has a mean Kane energy of 1 eV. But absorption is strong just above that gap, so the transition across the least direct gap doesn't describe the edge.", "Up to 10 eV, the mean ε₂, smoothed, has 8 peaks, of which the lowest in energy and the most prominent are 1.8 at 2.8 eV, 13 at 3.5 eV, 3.1 at 7.9 eV and 5.2 at 9.4 eV.", "The mean index rises by 0.3648 from 656 to 486 nm, for an Abbe number of 4.0, which doesn't count, since the crystal absorbs at or near those wavelengths.", "Sunlight (AM1.5G) offers 5.9 mA/cm² above the band gap of 2.53 eV, of which a film 500 nm thick on a mirror, with no reflection at its front, absorbs 4.4 by direct transitions. With only the radiative loss of a perfect absorber with that gap, a film's efficiency would be 8.9%. That is as uncertain as the absorption near the edge.", "The shift exceeds the gap that it corrects, so the strength of the absorption near the edge is uncertain. Where that absorption is strong, the index is uncertain too, even at long wavelengths. In a magnet one shift for all transitions is crude, and those within an ion's own shell, which colour many such crystals, are missing.", "The order of its spins splits polarisations that the given structure makes alike, so the spread of the onsets is unsure, and the birefringence may owe something to that order.", "The remaining notes are on the crystal's structure and ground state.", "The magnetic order is undecided, since the lowest states are too close to rank with confidence.", "Without a U, the gap in r²SCAN of a compound with moments on an open d shell can be several times too narrow.", "The ground state leaves out spin–orbit coupling, which is strong on Ru, and can change or remove the moments, and with them the order and any gap."]}, "run_times": {"this_property": ["HSE06 single point with band energies (16 atoms, 48 k-points, bands at 8 k-points, spin-polarised): 61 s on 16 vCPUs (AMD EPYC).", "r²SCAN single point with independent-particle optics, 2 runs (16 atoms, 216 k-points, spin-polarised): 40 s (1 k-point for the optics, 41 empty bands) and 34 min (64 empty bands) on 16 vCPUs (AMD EPYC).", "Together these used 9.5 vCPU-hours."]}}